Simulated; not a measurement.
{"kind": "a ferroelectric domain wall in a random alloy", "material": "Al₀.₈₃₃Lu₀.₁₆₇N", "phase": "wurtzite (P6₃mc), whose non-polar parent has flat hexagonal layers. That phase is assumed, and needn't be the stable one, nor switch in practice", "condition": "on its own relaxed lattice", "wall": "180° wall on (11-20), the armchair inversion boundary", "method": "Plane-wave PAW DFT at 0 K, with no applied field and no zero-point energy, in the DFT code, whose builds are named with the runs below. The main method is r²SCAN+rVV10, on whose forces the structures were relaxed. The periodic cell has 240 sites and two walls, and is 24 Å long. It holds one random arrangement (number 1), with the guests spread evenly over the planes, and its lattice is the single domain's, relaxed in the host's shape. The wall's energy is the mean of four walls, from two cells in which the domains have changed places, so that the alloy's local preference for either domain cancels. One wall was then put at four places, 1.6 Å apart, which climbing elastic bands join, with the wall held flat, so that all the rows of atoms in one plane reverse together. A wall that moves row by row meets lower barriers. The learned potential PET-MAD proposed starts and steps. It relaxed 6 shaken copies of each single domain, 11 of each place of the wall and several starting paths for each band, and DFT tried the lowest. A copy of a single domain in which a row had reversed wasn't counted, though in a rich alloy one can be lower. The values in r²SCAN, PBEsol, LDA and HSE06 are single points on the main method's structures, stretched as each one's lattice of the pure host is, which tend to agree better than separate relaxations would. In a rich alloy the pure host's stretch leaves the other methods under stress. The DFT code's energies are on a shifted 2×2×1 k-mesh, at a cutoff of 540 eV (510 in HSE06). Its search for lower electronic states was on for each of those points, which were closed shells, without spin.", "numerical_checks": "One arrangement in a small cell is only a sample. Along one series of AlScN the wall's energy strayed from a smooth trend by up to about 20%. Barriers hold only for the cell that is named, since in AlN eight lone defects' effects on one changed by 100% of their mean size, on average, in a cell of twice the area.", "series": ["The 180° wall on (11-20), the armchair inversion boundary, in AlN alloyed with Lu, in arrangement 1, changing the share of its Al that is replaced", "The 180° wall on (11-20), the armchair inversion boundary, in AlN with about 17% of its Al replaced, in arrangement 1, changing the guests"], "lab_check": "No measured barrier or binding energy was found, nor any directly measured wall energy, so those are unchecked. The main method met five of six marks on walls' structure and gap, which were set beforehand. At GaN's (10-10) wall one domain's Ga layers lie 7.5 pm along c from the other's N layers, against a measured 8 ± 1 (7% less), and the wall expands by 4.7 pm, against 0 ± 4, which is the miss (1.7% of the planes' spacing; Labat et al., doi:10.1021/acsnano.5b03857). That plane is lower than (11-20), as is seen. The gap there is unchanged within 0.4%, where luminescence suggests a fall of 0.55% (arXiv:1607.04036). That met its mark only barely, so small changes of a gap shouldn't be trusted. In GaN with 31% Sc, the steps between facing columns are 2% larger for the metals, and 15% smaller for N, than those imaged in a film that its authors modelled at that share (arXiv:2312.08645).", "doubts": ["Some of these results are doubtful; see the notes after them."], "wall_energy_mJ_per_m2": {"r²SCAN+rVV10": 267, "r²SCAN": 255, "PBEsol": 255, "LDA": 269, "HSE06": 254}, "mean_barrier_of_the_three_steps_in_both_directions_mJ_per_m2": {"r²SCAN+rVV10": 253, "r²SCAN": 254, "PBEsol": 229, "LDA": 240, "HSE06": 252}, "agreement": "The methods agree on the sign of the wall's energy, and span 6% of the largest value. The methods agree on the sign of the mean barrier to one step of the wall, and span 10% of the largest value.", "frame": "The wall lies in the xy plane, with the domain A above it and B below, and a step moves it upwards, so that B grows. From the non-polar parent, A's cations are shifted against its anions towards +x, and B's towards −x, and at a 90° wall both towards +z as well. A row is a line of atoms along x.", "steps": [{"band": 1, "cations_in_the_rows_that_reverse": {"Al": 7, "Lu": 1}, "barrier_upwards_and_downwards_eV": {"r²SCAN+rVV10": [2.017, 1.835], "r²SCAN": [2.015, 1.841], "PBEsol": [1.828, 1.661], "LDA": [1.887, 1.715], "HSE06": [1.997, 1.81]}}, {"band": 2, "cations_in_the_rows_that_reverse": {"Al": 6, "Lu": 2}, "barrier_upwards_and_downwards_eV": {"r²SCAN+rVV10": [1.359, 1.368], "r²SCAN": [1.361, 1.367], "PBEsol": [1.259, 1.244], "LDA": [1.302, 1.29], "HSE06": [1.361, 1.337]}}, {"band": 3, "cations_in_the_rows_that_reverse": {"Al": 7, "Lu": 1}, "barrier_upwards_and_downwards_eV": {"r²SCAN+rVV10": [1.772, 2.285], "r²SCAN": [1.794, 2.3], "PBEsol": [1.6, 2.071], "LDA": [1.646, 2.134], "HSE06": [1.757, 2.307]}}], "in_r²SCAN+rVV10": {"lattice_Å": {"a": 3.207, "c": 5.049}, "shift_between_the_domains_as_a_share_of_the_pure_host's": 0.975, "wall's_area_in_the_cell_Å2": 112.2, "pure_host's_wall_energy_mJ_per_m2": 299, "bonds_and_charges": {"about": "An ion's neighbours are the counter-ions within 1.27 times the mean of its three shortest bonds.", "in_a_single_domain": {"Al": {"ions_by_number_of_neighbours": {"4": 100}, "shortest_mean_longest_bond_Å": [1.831, 1.908, 2.039], "least_and_most_Bader_charge": [2.48, 2.5]}, "N": {"least_and_most_Bader_charge": [-2.5, -1.99]}, "Lu": {"ions_by_number_of_neighbours": {"4": 19, "5": 1}, "shortest_mean_longest_bond_Å": [2.066, 2.148, 2.631], "least_and_most_Bader_charge": [1.88, 1.96]}}, "within_2.9_Å_of_the_walls": {"Al": {"ions_by_number_of_neighbours": {"4": 54}, "shortest_mean_longest_bond_Å": [1.82, 1.902, 2.027], "least_and_most_Bader_charge": [2.48, 2.5]}, "N": {"least_and_most_Bader_charge": [-2.51, -1.99]}, "Lu": {"ions_by_number_of_neighbours": {"4": 9, "5": 1}, "shortest_mean_longest_bond_Å": [2.055, 2.148, 2.669], "least_and_most_Bader_charge": [1.88, 1.95]}}}}, "gap_on_the_k-mesh,_which_misses_Γ,_in_a_single_domain_and_with_the_walls_eV": {"r²SCAN+rVV10": [4.4, 4.3], "HSE06": [5.26, 5.13]}, "structure_in_r²SCAN+rVV10": {"about": "The atoms within 2.9 Å of the plane where the domains were joined, in Å.", "cell": [[10.098, 0.0, 0.0], [0.0, 11.109, 0.0], [-0.043, 2.888, 24.112]], "atoms": ["Al -0.243 4.551 -2.454", "Al 2.171 6.415 -2.367", "N 0.274 6.397 -2.396", "N 2.671 4.541 -2.431", "Al -0.286 10.093 -2.411", "Al 2.177 0.831 -2.438", "N 0.287 0.821 -2.476", "N 2.688 10.137 -2.415", "Lu 4.858 4.545 -2.472", "Al 7.399 6.417 -2.363", "N 5.538 6.520 -2.183", "N 7.919 4.579 -2.502", "Lu 4.857 10.098 -2.519", "Al 7.426 0.883 -2.550", "N 5.570 0.953 -2.687", "N 7.875 10.091 -2.384", "Al -0.159 1.798 -0.902", "Al 2.151 3.621 -0.831", "N 0.249 3.640 -0.845", "N 2.624 1.776 -0.824", "Al -0.199 7.363 -0.838", "Al 2.210 9.142 -0.880", "N 0.296 9.173 -0.883", "N 2.740 7.330 -0.829", "Lu 4.823 1.750 -0.894", "Al 7.511 3.651 -0.878", "N 5.620 3.640 -0.769", "N 8.003 1.863 -1.059", "Al 4.693 7.377 -0.764", "Al 7.300 9.059 -0.834", "N 5.389 9.061 -0.744", "N 8.005 7.323 -0.847", "Al 0.416 10.069 0.776", "Al 2.800 0.748 0.838", "N 0.015 0.842 0.823", "N 2.329 10.033 0.797", "Al 0.329 4.567 0.840", "Al 2.818 6.412 0.860", "N -0.062 6.402 0.823", "N 2.316 4.560 0.836", "Al 5.433 9.966 0.872", "Lu 7.922 0.832 0.811", "N 4.764 0.571 0.848", "N 7.336 9.938 0.813", "Lu 5.552 4.714 1.000", "Al 8.122 6.405 0.800", "N 4.680 6.619 0.906", "N 7.759 4.546 0.844", "Al 0.458 7.294 2.396", "Al 2.943 9.179 2.371", "N -0.276 9.020 2.174", "N 2.348 7.338 2.471", "Al 0.471 1.822 2.438", "Al 2.838 3.648 2.442", "N -0.095 3.641 2.458", "N 2.414 1.765 2.448", "Al 5.385 7.389 2.415", "Al 7.950 9.083 2.298", "N 4.860 9.183 2.480", "N 7.276 7.332 2.205", "Lu 5.280 1.704 2.575", "Al 8.098 3.597 2.490", "N 4.673 3.707 2.627", "N 7.422 1.861 2.593"]}, "notes_on_the_results": {"doubts": ["Band 2 didn't fully converge, and the largest force at its top is 0.03 eV/Å."]}, "run_times": ["r²SCAN+rVV10 relaxation of the unit cell, with starts or steps proposed by the learned potential PET-MAD, and its Berry phases (4 atoms): 26 s on 8 vCPUs (AMD EPYC).", "r²SCAN+rVV10 relaxations and elastic bands of a clean wall in the DFT code, with starts or steps proposed by the learned potential PET-MAD (60 atoms): 322 s on 8 vCPUs (AMD EPYC).", "r²SCAN+rVV10 single points, with a search for lower electronic states (60 atoms): 61 s on 8 vCPUs (AMD EPYC).", "r²SCAN+rVV10 relaxations of the alloy's two single domains, in the DFT code, with starts or steps proposed by the learned potential PET-MAD (240 atoms): 620 s on 16 vCPUs (Intel Xeon).", "r²SCAN+rVV10 relaxations of the alloy with the wall at one place, in the DFT code, with starts or steps proposed by the learned potential PET-MAD, 5 runs (240 atoms): 311 to 430 s each on 16 vCPUs (AMD EPYC 9755, Intel Xeon, Intel Xeon 6975P-C, Intel Xeon Platinum 8488C).", "r²SCAN+rVV10 elastic bands of one step of the wall, in the DFT code, with starts or steps proposed by the learned potential PET-MAD, 3 runs (240 atoms): 2,137 to 5,450 s each on 16 vCPUs (AMD EPYC, Intel Xeon).", "r²SCAN+rVV10 single points, with a search for lower electronic states (240 atoms): 825 s on 16 vCPUs (AMD EPYC).", "r²SCAN relaxation of the unit cell, with starts or steps proposed by the learned potential PET-MAD, and its Berry phases (4 atoms): 22 s on 8 vCPUs (AMD EPYC).", "r²SCAN single points, with a search for lower electronic states (240 atoms): 1,162 s on 16 vCPUs (AMD EPYC 9755).", "PBEsol relaxation of the unit cell, with starts or steps proposed by the learned potential PET-MAD, and its Berry phases (4 atoms): 20 s on 8 vCPUs (AMD EPYC).", "PBEsol single points, with a search for lower electronic states (240 atoms): 961 s on 16 vCPUs (Intel Xeon).", "LDA relaxation of the unit cell, with starts or steps proposed by the learned potential PET-MAD, and its Berry phases (4 atoms): 17 s on 8 vCPUs (AMD EPYC).", "LDA single points, with a search for lower electronic states (240 atoms): 449 s on 16 vCPUs (Intel Xeon).", "HSE06 relaxation of the unit cell, with starts or steps proposed by the learned potential PET-MAD (4 atoms): 19 s on 8 vCPUs (AMD EPYC).", "HSE06 single points, with a search for lower electronic states (240 atoms): 15,006 s on 16 vCPUs (AMD EPYC)."]}